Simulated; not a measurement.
{"material": "amorphous Si₄₉N₂₀H₁₇C₁₄ at 2.000 g/cm³", "family": "covalent amorphous films", "design": {"base": "Si", "second": "C", "second_percent": 14, "third": "H", "third_percent": 17, "fourth": "N", "fourth_percent": 20, "packing": 79}, "nominal_atomic_percent": {"C": 14.0, "H": 17.0, "N": 20.0, "Si": 49.0}, "method": "One cell of this glass, which learned potentials quenched from the melt and DFT then relaxed. One cell's values scatter about the glass's. Springs hindered gas molecules from forming while it was hot, and where there is Si they also hinder any O from bonding to C or H. The density is an input. So fast a quench leaves far more dangling bonds than a real film has, and the composition may really crystallise or unmix. VASP then calculated the cells in r²SCAN+rVV10 at one k-point, without spin. A cell counts as relaxed if no force is over 0.15 eV/Å. A learned potential proposes how the ions follow a strain or a field, and directions in which it slides are pinned. That can leave one cell's modulus a fifth too high. The moduli are Voigt's averages, an upper bound. Neighbours are counted within 0.4 Å of the sum of their covalent radii but not across four-membered rings, and their means are over the atoms other than hydrogen. The mean bond length averages each kind of bond's median, and leaves out bonds to hydrogen. The formation energy is from the elements' crystals and molecules, whose runs had their own cutoff and k-meshes, with no correction. The electrons' responses are plain r²SCAN's. The spectrum is of independent electrons on a finer mesh, with the empty bands raised by HSE06's shift. The index is at 633 nm, from ε∞ in a finite field, with that spectrum's dispersion. A defect's absorption can pull a cell's index below √ε∞.", "check_against_measurements": {"summary": "Against measurements on deposited films, at their measured densities, this method's mean error, and its root-mean-square error in a change, were: Young's modulus 15% high and 31% (9 cases, and 4 with no value); index 31% high and 76% (10 cases, and 7 with no value); dielectric constant κ 4% low and 23% (13 cases, and 1 with no value). Over amorphous materials of all sorts, they were 1% high and 2% for 50 bond lengths, and 1% high and 13% for 53 coordination numbers. The index did no better than predicting no change. No formation energy or thermal conductivity was compared.", "properties": {"Young's modulus": {"bar": "missed, with an error in a change of 31%, against a bar of 22% and 143% for predicting no change", "least_change_taken_as_resolved": "37%"}, "dielectric constant κ": {"bar": "missed, with an error in a change of 23%, against a bar of 15% and 40% for predicting no change", "least_change_taken_as_resolved": "27%"}, "mean bond length": {"bar": "missed, with an error in a change of 2.7% among films, against a bar of 2% and 22% for predicting no change", "least_change_taken_as_resolved": "4%"}, "mean coordination number": {"bar": "missed, with an error in a change of 13% (15% among films), against a bar of 10% and 69% for predicting no change", "least_change_taken_as_resolved": "17%"}}, "failed": {"refractive index": "an error in a change of 76%, against a bar of 3.5% and 18% for predicting no change"}}, "atoms_in_the_cell": {"C": 16, "H": 19, "N": 23, "Si": 56}, "density_g_per_cm3": 2.0, "youngs_modulus_gpa": 94.652, "mean_coordination": 3.674, "mean_bond_length_angstrom": 1.942, "formation_energy_ev_per_atom": -0.184, "pressure_gpa": -4.292, "static_dielectric_constant": 10.088, "refractive_index": 2.469, "bulk_modulus_gpa": 49.708, "shear_modulus_gpa": 40.017, "electronic_dielectric_constant": 6.28, "hse06_gap_between_levels_at_gamma_ev": 1.32, "failures": [], "structure_from_the_learned_potential": {"cubic_cell_side_angstrom": 12.048, "positions_angstrom": {"C": [[11.539, 6.447, 7.959], [9.075, 11.908, 0.055], [9.966, 5.771, 5.287], [7.588, 2.49, 0.482], [1.113, 5.226, 5.424], [4.723, 9.297, 9.314], [4.774, 2.525, 6.591], [2.463, 7.325, 7.307], [7.424, 4.778, 10.044], [4.192, 9.623, 6.764], [5.685, 6.876, 7.845], [7.896, 8.263, 5.327], [9.473, 4.037, 7.755], [10.495, 3.063, 0.678], [2.06, 3.413, 7.601], [4.364, 1.533, 9.705]], "H": [[9.681, 10.565, 2.324], [2.064, 5.012, 2.74], [7.823, 11.145, 5.44], [4.626, 0.146, 5.26], [0.51, 4.851, 0.716], [2.819, 3.474, 10.898], [4.724, 9.333, 1.812], [4.262, 5.484, 0.784], [1.567, 6.383, 9.81], [8.329, 8.714, 1.759], [0.599, 9.214, 3.198], [0.418, 1.261, 10.954], [0.773, 2.422, 5.203], [7.457, 11.213, 2.303], [11.364, 10.097, 6.258], [7.187, 8.406, 9.874], [0.964, 2.754, 1.737], [5.997, 9.166, 11.787], [0.54, 6.803, 3.209]], "N": [[10.37, 4.887, 10.32], [0.209, 7.854, 5.468], [6.766, 0.642, 10.341], [5.702, 11.994, 7.697], [5.48, 6.749, 10.881], [4.581, 4.422, 9.147], [7.815, 6.423, 3.432], [5.445, 6.764, 4.937], [9.076, 2.344, 10.178], [8.78, 3.836, 2.959], [7.112, 2.374, 8.047], [6.901, 5.31, 0.975], [8.625, 6.856, 7.714], [7.034, 2.404, 4.81], [2.914, 0.193, 7.291], [10.237, 8.059, 3.393], [5.3, 3.408, 11.74], [9.93, 2.848, 5.042], [7.104, 9.524, 7.509], [4.068, 4.947, 6.294], [8.94, 1.266, 2.741], [11.562, 4.432, 3.088], [7.012, 4.739, 6.414]], "Si": [[5.621, 5.812, 6.336], [4.2, 3.237, 10.423], [10.133, 3.356, 11.071], [11.352, 10.985, 9.253], [8.24, 3.331, 8.966], [3.912, 7.372, 4.277], [3.53, 9.655, 4.904], [2.895, 0.517, 9.06], [11.701, 6.276, 6.095], [3.81, 3.766, 7.695], [5.849, 8.439, 10.508], [11.876, 8.148, 3.843], [6.904, 4.06, 11.776], [5.869, 3.208, 3.521], [9.043, 2.609, 1.588], [1.721, 8.604, 6.057], [1.287, 9.588, 9.332], [10.986, 4.758, 8.663], [5.57, 10.266, 7.844], [6.644, 7.6, 4.037], [10.341, 9.933, 7.328], [10.408, 2.667, 6.787], [3.987, 3.412, 5.113], [11.934, 3.741, 1.48], [10.121, 7.698, 8.29], [5.116, 0.4, 11.135], [0.583, 0.985, 9.492], [8.692, 5.349, 6.762], [5.78, 5.703, 9.46], [7.259, 7.826, 7.212], [7.351, 4.959, 2.653], [8.585, 2.305, 4.097], [4.474, 0.664, 6.631], [9.811, 8.821, 1.862], [6.076, 1.176, 8.859], [0.903, 5.272, 3.616], [6.589, 2.972, 6.458], [2.715, 6.1, 5.909], [8.917, 5.911, 10.523], [5.735, 2.138, 0.918], [5.098, 7.972, 2.261], [10.023, 10.606, 11.248], [9.082, 7.154, 4.38], [10.163, 4.303, 4.089], [1.657, 3.437, 5.826], [9.641, 8.161, 10.613], [0.429, 2.975, 8.207], [1.144, 7.217, 8.654], [11.333, 8.851, 0.144], [8.217, 9.935, 6.202], [5.459, 6.326, 0.567], [4.156, 8.115, 7.877], [2.613, 10.498, 7.331], [8.739, 11.804, 1.836], [8.157, 1.182, 11.233], [3.422, 10.471, 10.101]]}}, "structure_relaxed_by_dft": {"cubic_cell_side_angstrom": 12.048, "positions_angstrom": {"C": [[11.591, 6.393, 7.938], [9.099, 11.908, 0.042], [9.999, 5.765, 5.332], [7.618, 2.527, 0.463], [1.138, 5.246, 5.372], [4.667, 9.239, 9.326], [4.777, 2.491, 6.579], [2.493, 7.303, 7.297], [7.351, 4.776, 9.982], [4.198, 9.583, 6.744], [5.688, 6.808, 7.896], [7.944, 8.155, 5.502], [9.5, 3.934, 7.721], [10.486, 3.265, 0.61], [2.042, 3.38, 7.533], [4.382, 1.478, 9.741]], "H": [[9.717, 10.572, 2.308], [2.071, 5.148, 2.68], [7.793, 11.031, 5.463], [4.611, 0.096, 5.269], [0.432, 5.15, 0.66], [2.788, 3.377, 10.955], [4.691, 9.299, 1.839], [4.232, 5.479, 0.849], [1.619, 6.303, 9.808], [8.252, 8.745, 1.88], [0.54, 9.37, 3.279], [0.394, 1.289, 10.972], [0.82, 2.442, 5.036], [7.498, 11.268, 2.355], [11.337, 10.146, 6.228], [7.137, 8.399, 9.92], [0.991, 3.021, 1.595], [5.932, 9.111, 11.833], [0.634, 6.956, 3.143]], "N": [[10.217, 5.029, 10.182], [0.211, 7.88, 5.486], [6.815, 0.684, 10.357], [5.7, 11.957, 7.72], [5.415, 6.706, 10.902], [4.508, 4.367, 9.171], [7.835, 6.44, 3.473], [5.476, 6.752, 5.01], [9.088, 2.396, 10.172], [8.802, 3.884, 2.941], [7.093, 2.338, 8.033], [6.901, 5.321, 0.975], [8.659, 6.718, 8.01], [7.06, 2.403, 4.759], [2.933, 0.139, 7.34], [10.224, 8.094, 3.443], [5.314, 3.42, 11.738], [9.97, 2.867, 4.979], [7.096, 9.471, 7.605], [4.085, 4.917, 6.304], [8.988, 1.319, 2.676], [11.557, 4.586, 3.046], [7.038, 4.699, 6.42]], "Si": [[5.647, 5.761, 6.368], [4.178, 3.181, 10.462], [10.093, 3.516, 10.996], [11.367, 10.984, 9.286], [8.222, 3.309, 8.931], [3.966, 7.381, 4.307], [3.538, 9.65, 4.85], [2.892, 0.489, 9.107], [11.733, 6.27, 6.093], [3.787, 3.719, 7.696], [5.788, 8.398, 10.542], [11.869, 8.238, 3.876], [6.918, 4.086, 11.747], [5.897, 3.209, 3.509], [9.08, 2.694, 1.543], [1.742, 8.667, 6.071], [1.243, 9.504, 9.315], [10.999, 4.678, 8.619], [5.552, 10.233, 7.864], [6.672, 7.594, 4.132], [10.362, 9.961, 7.341], [10.288, 2.377, 6.742], [4.014, 3.408, 5.097], [11.918, 3.981, 1.393], [10.265, 7.731, 8.331], [5.202, 0.336, 11.191], [0.589, 0.99, 9.517], [8.735, 5.242, 6.776], [5.693, 5.644, 9.481], [7.266, 7.756, 7.383], [7.361, 4.986, 2.654], [8.626, 2.329, 4.048], [4.472, 0.625, 6.64], [9.745, 8.83, 1.887], [6.085, 1.151, 8.877], [0.92, 5.383, 3.573], [6.602, 2.92, 6.434], [2.747, 6.09, 5.898], [8.755, 6.052, 9.963], [5.774, 2.159, 0.919], [5.112, 7.959, 2.314], [9.985, 10.541, 11.226], [9.115, 7.13, 4.443], [10.196, 4.332, 4.085], [1.656, 3.431, 5.756], [9.615, 8.2, 10.602], [0.394, 2.906, 8.125], [1.188, 7.129, 8.647], [11.297, 8.74, 0.188], [8.216, 9.875, 6.301], [5.444, 6.304, 0.592], [4.171, 8.074, 7.86], [2.611, 10.451, 7.394], [8.761, 11.848, 1.82], [8.209, 1.226, 11.231], [3.304, 10.367, 10.076]]}}, "run_times": ["melt and quenches on learned NEPs in LAMMPS, and an anneal on PET-MAD-S 1.6, 6 runs (113 to 114 atoms): 5,667 to 5,821 s each on 4 vCPUs (AMD EPYC).", "r²SCAN+rVV10 relaxation in VASP, 6 runs (113 to 114 atoms): 386 to 1,902 s each on 16 vCPUs (AMD EPYC, Intel Xeon).", "r²SCAN response to a field in VASP, 3 runs (114 atoms): 753 to 1,788 s each on 16 vCPUs (Intel Xeon).", "r²SCAN response to a field in VASP (again, by damped steps, as the Born charges had missed their sum rule), 2 runs (114 atoms): 4,118 to 5,188 s each on 16 vCPUs (AMD EPYC).", "r²SCAN+rVV10 force constants in VASP, 2 runs (114 atoms): 676 to 934 s each on 16 vCPUs (AMD EPYC).", "r²SCAN+rVV10 elastic constants in VASP, 6 runs (113 to 114 atoms): 998 to 1,988 s each on 16 vCPUs (AMD EPYC, Intel Xeon).", "HSE06 levels in VASP, 4 runs (113 to 114 atoms): 87 to 733 s each on 16 vCPUs (AMD EPYC, Intel Xeon).", "r²SCAN optical spectrum in VASP, 4 runs (113 to 114 atoms): 464 to 696 s each on 16 vCPUs (AMD EPYC, Intel Xeon).", "r²SCAN response to a field in VASP (again, by damped steps, as the Born charges had missed their sum rule), with no result: 4,775 s on 16 vCPUs (Intel Xeon).", "r²SCAN response to a field in VASP, with no result: 57 s on 16 vCPUs (Intel Xeon)."]}